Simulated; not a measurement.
{"formula": "BaYAgSe2S", "space_group": "Cmcm", "property": "large polarons", "method": {"name": "r²SCAN+rVV10, by Fröhlich's model and Feynman's solution of it, from the band masses, the Born charges and the vibrations at Γ, with the response to a field in r²SCAN", "program": "dft", "known_error": "In our tests on six simple semiconductors and halides, the electrons' coupling lay within 20% of the value that follows from measurements in five (listed by Devreese, arXiv:cond-mat/0004497) and was half of it in CuCl (whose measured phonon we took from memory), and holes, edges of d or f bands and compounds of Pb, Bi or Po weren't tested."}, "notes": ["Spin–orbit coupling is left out. Where an edge is made of the levels of Se, other than s levels, it can change that carrier's mass severalfold, and the other values change with the mass.", "Masses are in electron masses, at the polar phonons' energy from each band edge, and α is the Fröhlich coupling. The model leaves out short-range forces, which can trap a carrier whatever its α.", "Here k is in the reciprocal vectors of the cell that is given.", "The remaining notes are on the crystal's structure and ground state.", "r²SCAN+rVV10 puts Cu's and Ag's filled d levels too high, so such a compound's gap is typically 0.6 to 1.1 eV too narrow, and can close."], "values": {"electron_frohlich_coupling": 1.61, "electron_polaron_binding_meV": 43, "electron_polaron_mass_m_e": 0.83, "hole_frohlich_coupling": 1.55, "hole_polaron_binding_meV": 41, "hole_polaron_mass_m_e": 0.71, "mean_longitudinal_polar_phonon_meV": 26}, "structure": {"cell": {"a": 4.218, "b": 13.945, "c": 10.44}, "sites": [["Ag", "4c", 0, 0.4714, 0.25], ["Ba", "4c", 0, 0.7413, 0.25], ["Y", "4a", 0, 0, 0], ["Se", "8f", 0, 0.361, 0.0488], ["S", "4c", 0, 0.0733, 0.25]], "relaxed_in": "r²SCAN+rVV10", "starting_structure": "a calculated one from the Open Quantum Materials Database"}, "ground_state": {"method": "r²SCAN+rVV10", "program": "dft", "energy_above_hull_meV_per_atom": 0, "magnetic_order": "none"}, "notes_on_the_results": {"notes": ["ε∞ is 6.42 and ε₀ is 14.7, and 1/ε∞ − 1/ε₀, as a mean over directions, is 0.0877. The longitudinal polar modes that screen most lie between 15 and 34 meV.", "Electrons, at the zone-boundary point k = (0, 1, 0): the conductivity mass is 0.60, and α uses ⟨√m⟩² = 0.63. Summed over the polar modes, α is 1.61, and with a mean phonon of 26 meV the length √(ħ/2mω) is 15.3 Å. The polaron is bound by 42.8 meV, and its mass is 0.83.", "Holes, at Γ: the conductivity mass is 0.50, and α uses ⟨√m⟩² = 0.58. Summed over the polar modes, α is 1.55, and with a mean phonon of 26 meV the length √(ħ/2mω) is 15.9 Å. The polaron is bound by 41.1 meV, and its mass is 0.71. With the band's anisotropy, the coupling is taken to add to the polaron's mass as α = 1.90 would in a round band. By direction and band, the masses run from about 0.23 to 1.2 or more, so one mass stands for them only roughly."]}, "run_times": {"this_property": ["r²SCAN+rVV10 finite-difference Γ-point phonons with their ground state (12 atoms, 81 k-points): 88 s on 16 vCPUs (AMD EPYC).", "r²SCAN DFPT permittivity and Born charges with their ground state (12 atoms, 81 k-points, further k-points of its own for the field's response): 60 s on 16 vCPUs (AMD EPYC).", "r²SCAN+rVV10 single point with band energies, 2 runs (12 atoms, 48 k-points, bands at 56 k-points): 9 to 10 s each on 16 vCPUs (AMD EPYC).", "Together these used 45 vCPU-minutes."]}}